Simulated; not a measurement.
{"formula": "Dy2RhSi3", "space_group": "P6_3/mmc", "property": "orbital make-up of the electronic states", "method": {"name": "r²SCAN, with Löwdin's projections of the states", "program": "our DFT code", "known_error": "In our tests on 61 crystals, our DFT code and VASP agreed within 0.05 eV on a centre and 1 point on a share nine times in ten, but another choice of orbitals often changes a share by 10 to 60% of itself, and typically moves a centre by 0.1 eV, or by 0.3 for an early metal's d and 0.7 for a metal's p."}, "notes": ["Our DFT code projects the states on free atoms' orbitals, made orthogonal by Löwdin's method, and our own script averages over energy, so counts and shares are approximate.", "A shell's centre is the mean energy of the middle 80% of its filled states, over all its element's atoms, and its marks are the means around their 10% and 90% points. Its count includes its share of the bonds, so a formally empty shell has one too.", "Energies are from the Fermi level, and states are counted down to −12 eV, or −17 for Dy 5d and Si 3p. A shell may have gaps between its marks, so its centre is a mean and needn't be a level. Weight in a distant band can pull a mark far out, and the centre too.", "Densities of states are of both spins, and are converged to about 5%, except beside narrow peaks and in dips. Those at the Fermi level are averaged over about 0.1 eV, so beside a steep edge they take in its tail.", "The rest of the states lies in shells that aren't named, such as most elements' outer s, or in no orbital, as between the atoms. Most metals' empty p shells aren't projected on, so their neighbours' counts and shares take in part of that weight.", "The d shell of Dy is wide enough to take in part of the neighbours' states, so its weight in the filled states and at the Fermi level can be too high.", "The remaining notes are on the crystal's structure and ground state.", "Dy is calculated as trivalent, with its 4f electrons held in the core, so their moment and levels are left out. Its PAW file is pslibrary's, regenerated with an added f projector that was set by agreement with VASP."], "structure": {"cell": {"a": 8.13, "c": 7.905}, "sites": [["Dy", "2b", 0, 0, 0.25], ["Dy", "6h", 0.4925, 0.985, 0.25], ["Rh", "4f", "1/3", "2/3", 0.53], ["Si", "12k", 0.1671, 0.3342, 0.5]], "relaxed_in": "r²SCAN", "starting_structure": "a calculated one from the Materials Project"}, "values": {"filled_shells": {"Dy 5d": {"electrons_per_atom": 2.2, "centre_eV": -2.76, "lower_mark_eV": -7.8, "upper_mark_eV": -0.5}, "Rh 4d": {"electrons_per_atom": 8.4, "centre_eV": -2.8, "lower_mark_eV": -4.6, "upper_mark_eV": -1.2}, "Si 3p": {"electrons_per_atom": 2.9, "centre_eV": -3.53, "lower_mark_eV": -7.3, "upper_mark_eV": -1.0}}, "states_at_the_fermi_level_per_eV_per_atom": 0.25, "mean_states_per_eV_per_atom_in_ranges_from_the_fermi_level": {"−1.5 to 0 eV": 0.51, "−0.3 to 0 eV": 0.29, "0 to 0.3 eV": 0.24, "0 to 1.5 eV": 0.32}, "shares_at_the_fermi_level_percent": {"Dy 5d": 43, "Si 3p": 29, "Rh 4d": 18, "the rest": 10}, "states_at_the_fermi_level_per_eV_per_atom_of_its_element": {"Dy 5d": 0.33, "Rh 4d": 0.28, "Si 3p": 0.15}}, "ground_state": {"method": "r²SCAN", "program": "our DFT code", "energy_above_hull_meV_per_atom": 0, "magnetic_order_without_4f_moments": "none"}, "notes_on_the_results": {"notes": ["Within 1.5 eV of the Fermi level the density of states, per eV and atom and averaged over about 0.1 eV, is highest (0.79) at −1.15 eV. Within 1.5 eV of the Fermi level it is lowest (0.23) at +0.30 eV."]}, "run_times": {"this_property": ["Our DFT code, r²SCAN single point with density of states (24 atoms, 5×5×5 k-mesh, 900-point k-mesh for the density of states): 38 s on 16 vCPUs (AMD EPYC)."]}}